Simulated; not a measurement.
{"formula": "AgIn2SbTe2", "space_group": "Cmc2_1", "property": "dielectric response", "method": {"name": "r²SCAN perturbation theory for the field, and r²SCAN+rVV10 finite displacements for the vibrations, at 0 K", "program": "dft", "known_error": "In our tests against measurements, in r²SCAN, electronic permittivities over 5, in transition metals' compounds, were typically 16% too high (12 crystals), and static ones under 20 in those compounds were 13% off (10, mostly measured at room temperature)."}, "notes": ["The indices and the reflectance, at normal incidence, hold well below the gap and above the vibrations, and the polarisability is by Clausius and Mossotti's relation. A single permittivity is a mean over directions, and the single index and the reflectance follow from the mean electronic permittivity. The principal indices are listed lowest first, and the birefringence is their spread.", "Tensors have x along a and y in the plane of a and b, and a Born tensor is that of the atom at its site's listed position, with a row for each direction of the field.", "The listed frequencies are harmonic, at Γ and transverse, with each degenerate set given once. Stability away from Γ wasn't calculated.", "The static permittivity is for a cell that keeps its shape, so it leaves out any part from a piezoelectric strain.", "The values leave out spin–orbit coupling.", "The remaining notes are on the crystal's structure and ground state.", "r²SCAN+rVV10 puts Cu's and Ag's filled d levels too high, so such a compound's gap is typically 0.6 to 1.1 eV too narrow, and can close."], "caution": "Some of these results are doubtful; see the notes after them.", "structure": {"cell": {"a": 13.727, "b": 7.895, "c": 7.571}, "sites": [["Ag", "4a", 0, 0.1789, 0], ["In", "8b", 0.154, 0.3202, 0.4859], ["Sb", "4a", 0, 0.1376, 0.3532], ["Te", "8b", 0.168, 0.3369, 0.8666]], "relaxed_in": "r²SCAN+rVV10", "starting_structure": "a calculated one from the Alexandria database"}, "values": {"static_permittivity": 16.2, "electronic_permittivity": 13.1, "ionic_permittivity": 3.12, "refractive_index": 3.62, "principal_refractive_indices": [3.361, 3.632, 3.853], "birefringence": 0.492, "reflectance_below_the_gap": 0.322, "electronic_polarisability_Å3_per_formula_unit": 39.2, "static_permittivity_tensor": [[14.0, 0, 0], [0, 16.0, 0], [0, 0, 18.7]], "electronic_permittivity_tensor": [[11.3, 0, 0], [0, 13.2, 0], [0, 0, 14.8]], "born_charges_e": [{"site": "Ag", "mean": 0.88, "tensor": [[0.73, 0, 0], [0, 0.88, -0.16], [0, 0.35, 1.04]]}, {"site": "In", "mean": 2.71, "tensor": [[2.67, 0.1, 0.1], [-0.25, 2.62, 0.19], [-0.3, -0.17, 2.84]]}, {"site": "Sb", "mean": -1.17, "tensor": [[-1.42, 0, 0], [0, -1.04, 0.4], [0, 0.53, -1.07]]}, {"site": "Te", "mean": -2.57, "tensor": [[-2.33, 0.67, -0.66], [0.6, -2.54, -0.4], [-0.57, -0.54, -2.83]]}], "infrared_active_frequencies_cm-1": [26, 40, 40, 43, 52, 53, 53, 95, 99, 104, 109, 113, 115, 127, 138, 139, 140, 144, 144, 149, 159, 165, 183, 185, 189], "permittivity_that_each_adds": [0.02, 0.03, 0.01, 0.02, 0.01, 0.0, 0.03, 0.07, 0.03, 0.04, 0.01, 0.02, 0.03, 0.0, 0.61, 0.02, 1.15, 0.0, 0.0, 0.73, 0.01, 0.01, 0.01, 0.07, 0.2], "other_optical_frequencies_cm-1": [21, 47, 47, 97, 117, 138, 146, 187], "highest_polar_longitudinal_frequency_cm-1": 195}, "ground_state": {"method": "r²SCAN+rVV10", "program": "dft", "energy_above_hull_meV_per_atom": 85, "magnetic_order": "none"}, "notes_on_the_results": {"notes": ["The least direct gap is only 0.36 eV in r²SCAN+rVV10, whose gaps are usually too narrow, so the electronic permittivity and the figures that grow with it may be too large. In our tests r²SCAN's ε∞ was 7% above measurement in GaAs, but 29% in Cu₂O, whose band edge has d states.", "Of the 3.12 that the ions add to the mean permittivity, 1.15 comes from the vibration at 140 cm⁻¹ (kinetic energy 51% Te and 45% In), 0.73 from that at 149 cm⁻¹ (51% Te and 42% In) and 0.61 from that at 138 cm⁻¹ (49% In and 46% Te). The polar vibrations' mean frequency, weighted by what each adds and taken over inverse squares, is 137 cm⁻¹. That leaves out those under 53 cm⁻¹, which together add only 0.08.", "The lowest optical vibration's kinetic energy is 34% Te, 27% In, 26% Ag and 13% Sb, and the highest one's 50% In and 46% Sb.", "With so narrow a gap the electronic permittivity can be far off."]}, "run_times": {"this_property": ["r²SCAN+rVV10 finite-difference Γ-point phonons with their ground state (12 atoms, 96 k-points): 4.3 min on 16 vCPUs (Intel Xeon).", "r²SCAN DFPT permittivity and Born charges with their ground state (12 atoms, 96 k-points, further k-points of its own for the field's response): 6.6 min on 16 vCPUs (Intel Xeon).", "Together these used 2.9 vCPU-hours."]}}